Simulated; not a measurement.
{"title": "Te in place of Si, by its depth in Si(001)-2×1, strained by −3.0% in its plane", "sort": "surface segregation", "process": "epitaxy on Si from the vapour, or its doping, pretreatment or contamination", "equation": "Te (deep) + Si (shallow) → Te (shallow) + Si (deep)", "surface": "Si(001)-2×1, strained by −3.0% in its plane: rows of dimers, eight to a cell. It is clean.", "series": [{"series": "surface segregation, as the dopant changes (crystal: Si; face: (001)-2×1; cover: none; strain: strained by −3.0% in its plane)", "what_changes": "the dopant", "here": "Te"}, {"series": "surface segregation, as the strain changes (dopant: Te; crystal: Si; face: (001)-2×1; cover: none)", "what_changes": "the strain", "here": "strained by −3.0% in its plane"}, {"series": "surface segregation, as the crystal changes (dopant: Te; face: (001)-2×1; cover: none; strain: strained by −3.0% in its plane)", "what_changes": "the crystal", "here": "Si"}, {"series": "surface segregation, as the cover changes (dopant: Te; crystal: Si; face: (001)-2×1; strain: strained by −3.0% in its plane)", "what_changes": "the cover", "here": "none"}], "method": {"slab": "The slab has 14 atomic layers, and was built, before its strain, at the bulk's r²SCAN+rVV10 lattice constants. Its lowest two layers are held, as is the underside's ending of H. The top's reconstruction and cover were chosen, and weren't tested against others. The dopant was relaxed from the lattice's sites, and from those with four neighbours in the lattice also with one bond stretched. No other form, such as an interstitial, was searched for. For this record DFT relaxed all but the 64 held atoms of the slab's 256 (Si₂₂₃H₃₂Te), in a periodic cell of 14.91 by 14.91 Å at 90° (2.22 nm²) that is 32.5 Å high.", "dft": "Plane-wave PAW DFT in our DFT code, with a cutoff of 510 eV (around which the plane waves fade out), the single k-point (0.25, 0.25), Gaussian smearing of 0.02 eV and a dipole correction. Structures were converged on r²SCAN+rVV10's own forces, to 0.03 eV/Å unless a doubt says otherwise, by our optimiser, in which a learned potential only chooses the next point. Each energy is then a single point with a search for lower electronic states, magnetic ones included. The values in HSE06-D3(BJ), rev-vdW-DF2 and RPBE are such single points on r²SCAN+rVV10's structures, and not those methods' own minima or saddles. RPBE has no dispersion term, so can put a state that dispersion binds, as it does a large adsorbed molecule, far too high. The values on a finer k-mesh are single points on the same structures.", "search": "Each slab was relaxed by DFT from the built lattice, with no search for rebuilt forms, so a lower form may exist."}, "known_errors": ["This sort of step missed our check against measurements. Against 6 measured segregation enthalpies on Si(001) and Ge(001), r²SCAN+rVV10 was off by 0.29 eV on average (53% of their mean size), and too low in 4. On the same structures the error was 0.30 eV (53%) in HSE06-D3(BJ), 0.26 eV (47%) in rev-vdW-DF2, 0.28 eV (51%) in RPBE. Of 9 differences over 0.3 eV between those cases, r²SCAN+rVV10 had the right sign in 8, and was off by 0.39 eV (72%) on average. The references are all one laboratory's, from growth that may not have reached equilibrium, and no compound was checked.", "On our structures, mostly of non-metals, VASP's single points repeated 133 of r²SCAN+rVV10's barriers to 0.008 eV on average (1% of their mean size), and 159 reaction energies to 0.012 eV (1%). A finer k-mesh moved such values by under 0.01 eV on average (under 1%), and by 0.17 eV at most.", "Segregation energies can depend more on the k-mesh than that average, where the dopant gives a carrier. A dopant can also give its carrier to the surface's own states, and its energy then needn't have levelled off by the deep reference's layer.", "Energies are electronic ones, extrapolated to no smearing, with no zero-point, thermal or entropy terms and no spin–orbit coupling. They hold for this slab and coverage, and the slab's size wasn't varied for this case."], "doubts": ["Some of these results are doubtful; see the notes after them."], "values": [{"quantity": "segregation energy to the top atomic layer", "definition": "The neutral slab's energy with the Te atom there, less that with it in the ninth atomic layer, so it's negative where the shallower site is favoured. There is one Te atom to 222 Å² of the face, so neither state is the dilute bulk's.", "eV": {"r²SCAN+rVV10": -3.61, "HSE06-D3(BJ)": -3.75, "rev-vdW-DF2": -3.35, "RPBE": -3.39, "r²SCAN+rVV10 on a finer k-mesh": -3.61}, "agreement": "The slab's 3 methods with dispersion agree on the sign, and span 0.40 eV, or 11% of r²SCAN+rVV10's value. RPBE, without dispersion, has the same sign as r²SCAN+rVV10."}, {"quantity": "segregation energy to the second atomic layer", "definition": "As for the value before, at this site.", "eV": {"r²SCAN+rVV10": -1.49, "HSE06-D3(BJ)": -1.68, "rev-vdW-DF2": -1.22, "RPBE": -1.24, "r²SCAN+rVV10 on a finer k-mesh": -1.5}, "agreement": "The slab's 3 methods with dispersion agree on the sign, and span 0.46 eV, or 31% of r²SCAN+rVV10's value. RPBE, without dispersion, has the same sign as r²SCAN+rVV10."}, {"quantity": "segregation energy to the third atomic layer (between the dimer rows)", "definition": "As for the value before, at this site.", "eV": {"r²SCAN+rVV10": -0.71, "HSE06-D3(BJ)": -0.83, "rev-vdW-DF2": -0.5, "RPBE": -0.57, "r²SCAN+rVV10 on a finer k-mesh": -0.71}, "agreement": "The slab's 3 methods with dispersion agree on the sign, and span 0.33 eV, or 46% of r²SCAN+rVV10's value. RPBE, without dispersion, has the same sign as r²SCAN+rVV10."}, {"quantity": "segregation energy to the third atomic layer (under a dimer row)", "definition": "As for the value before, at this site.", "eV": {"r²SCAN+rVV10": -1.06, "HSE06-D3(BJ)": -1.22, "rev-vdW-DF2": -0.77, "RPBE": -0.8, "r²SCAN+rVV10 on a finer k-mesh": -1.07}, "agreement": "The slab's 3 methods with dispersion agree on the sign, and span 0.45 eV, or 42% of r²SCAN+rVV10's value. RPBE, without dispersion, has the same sign as r²SCAN+rVV10."}, {"quantity": "segregation energy to the fourth atomic layer (between the dimer rows)", "definition": "As for the value before, at this site.", "eV": {"r²SCAN+rVV10": -0.52, "HSE06-D3(BJ)": -0.57, "rev-vdW-DF2": -0.49, "RPBE": -0.47, "r²SCAN+rVV10 on a finer k-mesh": -0.55}, "agreement": "The slab's 3 methods with dispersion agree on the sign, and span 0.08 eV, or 15% of r²SCAN+rVV10's value. RPBE, without dispersion, has the same sign as r²SCAN+rVV10."}, {"quantity": "segregation energy to the fourth atomic layer (under a dimer row)", "definition": "As for the value before, at this site.", "eV": {"r²SCAN+rVV10": -1.23, "HSE06-D3(BJ)": -1.1, "rev-vdW-DF2": -0.97, "RPBE": -0.97, "r²SCAN+rVV10 on a finer k-mesh": -1.24}, "agreement": "The slab's 3 methods with dispersion agree on the sign, and span 0.26 eV, or 21% of r²SCAN+rVV10's value. RPBE, without dispersion, has the same sign as r²SCAN+rVV10."}, {"quantity": "segregation energy to the sixth atomic layer", "definition": "As for the value before, at this site.", "eV": {"r²SCAN+rVV10": -0.21, "HSE06-D3(BJ)": -0.24, "rev-vdW-DF2": -0.18, "RPBE": -0.16, "r²SCAN+rVV10 on a finer k-mesh": -0.21}, "agreement": "The slab's 3 methods with dispersion agree on the sign, and span 0.06 eV, or 29% of r²SCAN+rVV10's value. RPBE, without dispersion, has the same sign as r²SCAN+rVV10."}], "notes": ["HSE06-D3(BJ)'s values are less sure, since the program warned of the state “Te in the top atomic layer”, the state “Te in the second atomic layer”, the state “Te in the third atomic layer (between the dimer rows)”, the state “Te in the third atomic layer (under a dimer row)”, the state “Te in the fourth atomic layer (between the dimer rows)”, the state “Te in the fourth atomic layer (under a dimer row)”, the state “Te in the sixth atomic layer” and the state “Te in the ninth atomic layer” (dispersion reference change, gap may close).", "rev-vdW-DF2's values are less sure, since the program warned of the state “Te in the third atomic layer (under a dimer row)” (changed order).", "RPBE's values are less sure, since the program warned of the state “Te in the third atomic layer (under a dimer row)” (changed order).", "r²SCAN+rVV10 on a finer k-mesh's values are less sure, since the program warned of the state “Te in the fourth atomic layer (between the dimer rows)” (unconfirmed state)."], "states": {"about": "All of these are r²SCAN+rVV10's, unless a key names another method. An atom's number is its place in the cell, and a bonded neighbour is any atom within about 1.3 times the sum of the covalent radii, which at a saddle can be a mere contact. Bader's charges are left out where their basins were doubtful, and on a slab with covalent bonds between like atoms, where their signs can mislead. Löwdin's are on another scale, and are too positive by the electrons that their orbitals miss, as their mean shows. Atoms' moments are Hirshfeld's. A slab's gap and edges are those of the whole thin slab at its k-points, surface states and underside included, so they aren't the material's own. Those points omit Γ, so they can overstate even the slab's gap, and serve only to compare states. The dipole is the whole cell's, and is positive where its positive end is on top.", "each": [{"state": "Te in the top atomic layer", "formula": "Si₂₂₃H₃₂Te", "forms_relaxed_by_dft": 2, "bonded_neighbours_Å": {"Te11": "Si27 2.58, Si23 2.58, Si12 2.75"}, "loewdin_charges_e": {"Te11": 0.24, "mean of all atoms": 0.04}, "gap_eV": {"r²SCAN+rVV10": 0.72, "HSE06-D3(BJ)": 1.13}, "band_edges_from_the_vacuum_eV": {"r²SCAN+rVV10": {"highest_filled": -5.27, "lowest_empty": -4.55}, "HSE06-D3(BJ)": {"highest_filled": -5.48, "lowest_empty": -4.34}}, "dipole_e_Å": -0.28, "positions_Å": "Te11 7.98 7.46 25.20; Si12 10.73 7.46 25.30; Si23 7.58 5.44 23.63; Si27 7.58 9.47 23.63"}, {"state": "Te in the second atomic layer", "formula": "Si₂₂₃H₃₂Te", "forms_relaxed_by_dft": 6, "bonded_neighbours_Å": {"Te23": "Si39 2.57, Si38 2.60, Si11 2.65, Si7 2.65"}, "loewdin_charges_e": {"Te23": 0.48, "mean of all atoms": 0.04}, "moments_muB": {"cell": 0.0, "Si8": -0.54, "Si12": 0.54}, "gap_eV": {"r²SCAN+rVV10": 0.62, "HSE06-D3(BJ)": 0.94}, "band_edges_from_the_vacuum_eV": {"r²SCAN+rVV10": {"highest_filled": -5.24, "lowest_empty": -4.63}, "HSE06-D3(BJ)": {"highest_filled": -5.36, "lowest_empty": -4.42}}, "dipole_e_Å": -0.4, "positions_Å": "Si7 8.05 3.58 25.41; Si11 7.98 7.64 25.40; Te23 7.52 5.60 23.77; Si38 5.40 5.60 22.27; Si39 9.45 5.59 22.09"}, {"state": "Te in the third atomic layer (between the dimer rows)", "formula": "Si₂₂₃H₃₂Te", "forms_relaxed_by_dft": 3, "bonded_neighbours_Å": {"Te38": "Si54 2.62, Si58 2.62, Si22 2.66, Si23 2.66"}, "loewdin_charges_e": {"Te38": 0.41, "mean of all atoms": 0.04}, "moments_muB": {"cell": 0.0, "Si8": -0.5, "Si9": 0.5}, "gap_eV": {"r²SCAN+rVV10": 0.51, "HSE06-D3(BJ)": 0.78}, "band_edges_from_the_vacuum_eV": {"r²SCAN+rVV10": {"highest_filled": -5.12, "lowest_empty": -4.62}, "HSE06-D3(BJ)": {"highest_filled": -5.21, "lowest_empty": -4.43}}, "dipole_e_Å": -0.52, "positions_Å": "Si22 3.32 5.85 23.89; Si23 7.86 5.34 23.89; Te38 5.59 5.59 22.52; Si54 5.59 3.56 20.88; Si58 5.59 7.63 20.88"}, {"state": "Te in the third atomic layer (under a dimer row)", "formula": "Si₂₂₃H₃₂Te", "forms_relaxed_by_dft": 3, "bonded_neighbours_Å": {"Te39": "Si59 2.54, Si55 2.54, Si24 2.63, Si23 2.63"}, "loewdin_charges_e": {"Te39": 0.43, "mean of all atoms": 0.04}, "moments_muB": {"cell": 0.0, "Si8": 0.54, "Si11": -0.54}, "gap_eV": {"r²SCAN+rVV10": 0.57, "HSE06-D3(BJ)": 0.88}, "band_edges_from_the_vacuum_eV": {"r²SCAN+rVV10": {"highest_filled": -5.24, "lowest_empty": -4.67}, "HSE06-D3(BJ)": {"highest_filled": -5.36, "lowest_empty": -4.48}}, "dipole_e_Å": -0.54, "positions_Å": "Si23 7.46 5.48 23.95; Si24 11.18 5.70 23.95; Te39 9.32 5.59 22.10; Si55 9.31 3.53 20.62; Si59 9.33 7.65 20.62"}, {"state": "Te in the fourth atomic layer (between the dimer rows)", "formula": "Si₂₂₃H₃₂Te", "forms_relaxed_by_dft": 3, "bonded_neighbours_Å": {"Te58": "Si75 2.63, Si38 2.63, Si42 2.63, Si74 2.63"}, "loewdin_charges_e": {"Te58": 0.41, "mean of all atoms": 0.04}, "moments_muB": {"cell": 0.0}, "gap_eV": {"r²SCAN+rVV10": 0.17, "HSE06-D3(BJ)": 0.25}, "band_edges_from_the_vacuum_eV": {"r²SCAN+rVV10": {"highest_filled": -4.75, "lowest_empty": -4.58}, "HSE06-D3(BJ)": {"highest_filled": -4.67, "lowest_empty": -4.41}}, "dipole_e_Å": -0.49, "positions_Å": "Si38 5.56 5.36 22.63; Si42 5.56 9.55 22.63; Te58 5.63 7.45 21.04; Si74 3.60 7.46 19.36; Si75 7.61 7.45 19.32"}, {"state": "Te in the fourth atomic layer (under a dimer row)", "formula": "Si₂₂₃H₃₂Te", "forms_relaxed_by_dft": 3, "bonded_neighbours_Å": {"Te59": "Si76 2.50, Si75 2.50, Si39 3.03, Si43 3.03"}, "loewdin_charges_e": {"Te59": 0.12, "mean of all atoms": 0.04}, "gap_eV": {"r²SCAN+rVV10": 0.38, "HSE06-D3(BJ)": 0.67}, "band_edges_from_the_vacuum_eV": {"r²SCAN+rVV10": {"highest_filled": -4.97, "lowest_empty": -4.58}, "HSE06-D3(BJ)": {"highest_filled": -5.06, "lowest_empty": -4.39}}, "dipole_e_Å": -0.43, "positions_Å": "Si39 9.34 5.06 22.73; Si43 9.34 9.87 22.73; Te59 9.33 7.46 20.89; Si75 7.32 7.46 19.40; Si76 11.36 7.46 19.42"}, {"state": "Te in the sixth atomic layer", "formula": "Si₂₂₃H₃₂Te", "forms_relaxed_by_dft": 3, "bonded_neighbours_Å": {"Te87": "Si102 2.57, Si103 2.59, Si71 2.60, Si75 2.61"}, "loewdin_charges_e": {"Te87": 0.45, "mean of all atoms": 0.04}, "gap_eV": {"r²SCAN+rVV10": 0.14, "HSE06-D3(BJ)": 0.19}, "band_edges_from_the_vacuum_eV": {"r²SCAN+rVV10": {"highest_filled": -4.75, "lowest_empty": -4.61}, "HSE06-D3(BJ)": {"highest_filled": -4.63, "lowest_empty": -4.44}}, "dipole_e_Å": -0.69, "positions_Å": "Si71 7.43 3.52 19.68; Si75 7.38 7.67 19.70; Te87 7.42 5.60 18.12; Si102 5.39 5.60 16.55; Si103 9.53 5.58 16.61"}, {"state": "Te in the ninth atomic layer", "formula": "Si₂₂₃H₃₂Te", "forms_relaxed_by_dft": 3, "bonded_neighbours_Å": {"Te139": "Si151 2.59, Si155 2.60, Si122 2.60, Si123 2.63"}, "loewdin_charges_e": {"Te139": 0.41, "mean of all atoms": 0.04}, "gap_eV": {"r²SCAN+rVV10": 0.18, "HSE06-D3(BJ)": 0.21}, "band_edges_from_the_vacuum_eV": {"r²SCAN+rVV10": {"highest_filled": -4.76, "lowest_empty": -4.58}, "HSE06-D3(BJ)": {"highest_filled": -4.61, "lowest_empty": -4.39}}, "dipole_e_Å": -0.83, "positions_Å": "Si122 5.39 7.46 15.49; Si123 9.57 7.45 15.57; Te139 7.49 7.46 13.96; Si151 7.46 5.38 12.41; Si155 7.45 9.54 12.40"}]}, "notes_on_the_results": {"doubts": ["As DFT relaxed the state “Te in the top atomic layer”, Te11–Si39 and Te11–Si43 parted.", "As DFT relaxed the state “Te in the third atomic layer (under a dimer row)”, Si8–Te39 and Si11–Te39 parted.", "As DFT relaxed the state “Te in the fourth atomic layer (under a dimer row)”, Si7–Si39 and Si15–Si43 formed.", "The slab is bonded otherwise in the state “Te in the fourth atomic layer (under a dimer row)” than in “Te in the ninth atomic layer” (Si8–Si39 and Si16–Si43 formed), so the energy between them includes that rebuilding.", "In the deep reference the dopant's electrons are spread out, while with the dopant in a shallower site they're trapped on one or two other atoms. That value includes this trapping, which a hybrid tends to favour."]}, "run_times": ["r²SCAN+rVV10 relaxation in our DFT code, with the learned potential PET-MAD choosing the steps, 33 runs (256 atoms): 160 to 1,047 s each on 16 vCPUs (AMD EPYC, Intel Xeon).", "r²SCAN+rVV10 single point in our DFT code, with a search for lower electronic states, 33 runs (256 atoms): 435 to 4,576 s each on 16 vCPUs (AMD EPYC, Intel Xeon, Intel Xeon 6975P-C).", "rev-vdW-DF2 single point in our DFT code, with a search for lower electronic states, 8 runs (256 atoms): 142 to 490 s each on 16 vCPUs (AMD EPYC, AMD EPYC 9755, Intel Xeon).", "RPBE single point in our DFT code, with a search for lower electronic states, 8 runs (256 atoms): 175 to 882 s each on 16 vCPUs (AMD EPYC, Intel Xeon).", "HSE06-D3(BJ) single point in our DFT code, with a search for lower electronic states, 8 runs (256 atoms): 33 to 72 s each on one H100.", "r²SCAN+rVV10 single point in our DFT code, with a search for lower electronic states, 8 runs (256 atoms): 602 to 1,498 s each on 60 vCPUs (AMD EPYC, Intel Xeon)."]}